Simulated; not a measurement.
{"formula": "ScB12", "space_group": "Fm-3m", "property": "electron–phonon coupling and superconductivity", "method": {"name": "An attempt at harmonic phonons and their coupling to the electrons by linear response in r²SCAN, without spin–orbit coupling", "program": "dft", "known_error": "In our tests, several metals that have been made had an imaginary phonon in PBEsol, and of the 48 that didn't, three had one in r²SCAN."}, "structure": {"cell": {"a": 7.4}, "sites": [["Sc", "4a", 0, 0, 0], ["B", "48i", 0.5, 0.1693, 0.1693]], "relaxed_in": "r²SCAN", "starting_structure": "a measured one from the Crystallography Open Database"}, "values": {"electron_phonon_coupling_lambda": null, "superconducting_temperature_K": null}, "ground_state": {"method": "r²SCAN", "program": "dft", "energy_above_hull_meV_per_atom": 0, "magnetic_order": "none"}, "notes_on_the_results": {"notes": ["No value is given. In r²SCAN it has an imaginary harmonic phonon, of 7.7i meV at Γ. The crystal may distort, or be held by its atoms' own motion, or the functional may be wrong. Over the three modes of that frequency, B has 100% of the atoms' mean square displacement. Of the mean square motion between B and its nearest neighbours (B), 3% is along the bonds and the rest across them. The run stops at the first phonon past about 2.5i meV, so any that it hadn't reached may be more strongly imaginary."]}, "run_times": {"this_property": ["r²SCAN single point, 2 runs (13 atoms): 5 s (5×5×5 k-mesh) and 6 s (1,024 k-points) on 4 vCPUs (AMD EPYC).", "r²SCAN relaxation (13 atoms, 7×7×7 k-mesh, 2 steps): 6 s on 4 vCPUs (AMD EPYC).", "r²SCAN DFPT electron–phonon coupling with its ground state, Boltzmann resistivity and Eliashberg equations, stopped early after an imaginary phonon (13 atoms, 432 k-points, 16-point q-mesh): 58 s on 16 vCPUs (AMD EPYC).", "Together these used 17 vCPU-minutes."]}}